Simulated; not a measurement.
{"formula": "DyNbO4", "space_group": "C2/c", "property": "lattice thermal conductivity", "of": {"temperature_K": 600}, "method": {"name": "the phonons' Boltzmann equation with three-phonon, four-phonon and isotope scattering, and wave-like tunnelling between branches, on forces from r²SCAN", "program": "Our DFT code, phono3py 4.13 and FourPhonon 1.3, with our own scripts for the force constants", "known_error": "In our test of r²SCAN near 300 K on 7 crystals with such strongly damped phonons, it was typically a factor of 1.4 from the measured value, and mostly too low."}, "notes": ["The crystal is taken as perfectly ordered, and any mixing of its elements on one kind of site, as in a solid solution, would usually lower the conductivity, and greatly if their masses differ widely.", "The conductivity is a mean over directions, for the perfect lattice as it is at 0 K, whether or not that survives to this temperature.", "The force constants were fitted to the forces in 118 randomly displaced supercells, with Born charges found by perturbation theory in our DFT code with r²SCAN.", "The strongest bonds set the cubic forces' share, which says little of a loosely held atom.", "The carriers' medians are weighted by the heat that each mode carries, and that of the free path needn't be the product of the other two. These medians follow whichever modes still carry the heat, so more scattering can raise them.", "Branches are counted from the lowest at each wavevector.", "The phonons' mesh has 770 wavevectors, and a listed mode's share of the heat is that of all its equivalent wavevectors together. The modes nearest Γ also stand for the longer waves that the mesh misses, so their shares, and those of the lowest frequencies, depend on the mesh.", "Tunnelling between branches is in the conductivity, and is left out of the shares of the heat and of the medians.", "The 4f levels of Dy, which scatter phonons and hold heat in a real crystal, are left out.", "An element's sites are numbered in the order in which the structure lists them.", "Wavevectors q are in the reciprocal axes of the conventional cell. After ≡ comes the shortest equivalent one.", "Our tests of these vibrations against measurement had no crystal with a partly filled 4f shell in the core.", "The remaining notes are on the crystal's structure and ground state.", "Dy is calculated as trivalent, with its 4f electrons held in the core, so their moment and levels are left out. Its PAW file is pslibrary's, regenerated with an added f projector that was set by agreement with VASP.", "The gap in r²SCAN is usually too narrow, but the 4f levels that are left out, above all Pr's and Tb's, can really lie inside a wide gap, and make the real one narrower still."], "caution": "Some of these results are doubtful; see the notes after them.", "structure": {"cell": {"a": 7.08, "b": 10.964, "c": 5.09, "beta": 131.88}, "sites": [["Dy", "4e", 0, 0.1283, 0.25], ["Nb", "4e", 0, 0.6084, 0.25], ["O", "8f", 0.1606, 0.2893, 0.6616], ["O", "8f", 0.2475, 0.4676, 0.2017]], "relaxed_in": "r²SCAN", "starting_structure": "a calculated one from the Materials Project"}, "values": {"conductivity_W_per_m_K": 2.7, "conductivity_by_axis_W_per_m_K": {"a": 2.9, "b": 2.4, "c": 3.0}, "isotopically_pure_conductivity_W_per_m_K": 2.7, "conductivity_in_100_nm_grains_W_per_m_K": 2.4, "conductivity_by_axis_within_one_100_nm_grain_W_per_m_K": {"a": 2.5, "b": 2.0, "c": 2.6}, "frequency_below_which_heat_is_carried_in_100_nm_grains_cm-1": {"50%": 83, "90%": 409}, "percent_of_heat_by_the_lowest_three_branches_in_100_nm_grains": 62, "lattice_thermal_diffusivity_mm2_per_s": 0.88, "isochoric_heat_capacity_MJ_per_m3_K": 3.12, "heat_carriers": {"median_free_path_nm": 7.6, "median_speed_km_per_s": 2.8, "median_lifetime_ps": 2.3, "percent_of_heat_capacity_that_carries_half_the_heat": 1.0}, "frequency_below_which_heat_is_carried_cm-1": {"50%": 72, "90%": 384}, "percent_of_heat_by_frequency_cm-1": {"0 to 100": 65, "100 to 200": 16, "200 to 300": 5, "300 to 400": 5, "400 to 500": 3, "500 to 600": 0, "600 to 700": 2, "over 700": 3}, "percent_of_heat_by_branch": {"1": 16, "2": 28, "3": 24, "4": 2, "5": 2, "6": 3, "7 to 36": 25}, "modes_that_carry_the_most_heat": [{"branch": 3, "at": "q = (1/7, 0, 0)", "equivalent_wavevectors": 2, "frequency_cm-1": 57, "speed_km_per_s": 6.2, "lifetime_ps": 12, "percent_of_heat": 3.1}, {"branch": 3, "at": "q = (0, 1/5, 0)", "equivalent_wavevectors": 2, "frequency_cm-1": 35, "speed_km_per_s": 5.7, "lifetime_ps": 16, "percent_of_heat": 2.8}, {"branch": 3, "at": "q = (0, 0, 1/11)", "equivalent_wavevectors": 2, "frequency_cm-1": 50, "speed_km_per_s": 6.0, "lifetime_ps": 10, "percent_of_heat": 2.7}, {"branch": 2, "at": "q = (1/7, 0, −1/11)", "equivalent_wavevectors": 2, "frequency_cm-1": 27, "speed_km_per_s": 3.8, "lifetime_ps": 31, "percent_of_heat": 2.7}, {"branch": 3, "at": "q = (1/7, 1/5, 0)", "equivalent_wavevectors": 4, "frequency_cm-1": 63, "speed_km_per_s": 5.7, "lifetime_ps": 6.1, "percent_of_heat": 2.1}, {"branch": 2, "at": "q = (0, 0, 1/11)", "equivalent_wavevectors": 2, "frequency_cm-1": 26, "speed_km_per_s": 3.8, "lifetime_ps": 19, "percent_of_heat": 1.9}, {"branch": 2, "at": "q = (1/7, 1/5, −1/11)", "equivalent_wavevectors": 4, "frequency_cm-1": 31, "speed_km_per_s": 3.5, "lifetime_ps": 15, "percent_of_heat": 1.9}, {"branch": 2, "at": "q = (1/7, 1/5, 0)", "equivalent_wavevectors": 4, "frequency_cm-1": 37, "speed_km_per_s": 3.5, "lifetime_ps": 13, "percent_of_heat": 1.8}], "heat_capacity_weighted_anharmonic_linewidth_percent_of_frequency": 5.1, "cubic_forces_at_classical_thermal_displacements_percent_of_harmonic": 20, "four_phonon_percent_of_heat_carrying_phonons_scattering": 13, "tunnelling_percent_of_conductivity": 22}, "ground_state": {"method": "r²SCAN", "program": "our DFT code", "energy_above_hull_meV_per_atom": 0, "magnetic_order_without_4f_moments": "none"}, "notes_on_the_results": {"notes": ["The conductivity would be 13% higher without four-phonon scattering, and 1% lower in the relaxation-time approximation.", "Our own correction for the longest sound waves, which phono3py's mesh samples poorly, gives 10% of the conductivity.", "The grains' walls are taken to scatter every phonon. The conductivity in grains includes 0.60 W/(m K) of tunnelling, which was calculated again with the walls' scattering added to the modes' widths. The values by axis within one grain include tunnelling.", "Tunnelling isn't calculated again for the mean values without four-phonon scattering and with one isotope of each element, but is held at 0.60 W/(m K).", "By the fitted force constants, the lowest optical mode at Γ is 119 cm⁻¹, moving the atoms mostly along a, with 81% of its kinetic energy on Dy and 16% on Nb; and the lowest mode of the waves that double the cell, at the zone-boundary point q = (1, 0, 0) ≡ (0, 1, 0), is 66 cm⁻¹, with 43% of its kinetic energy on Dy, 33% on Nb and 24% on O (20% on O2). A mode can be low because its atoms are heavy, so these shares needn't show which atom is held most loosely.", "At 600 K its phonons are strongly damped. Heat then also shifts their frequencies, which is left out, and can change the value by a third or more.", "A separate calculation of its harmonic spectrum, by frozen waves, found no imaginary mode at its own wavevectors."]}, "run_times": {"this_property": ["Drawing of randomly displaced supercells: 2 s on 4 vCPUs (AMD EPYC).", "Our DFT code, r²SCAN single point, 108 runs: from 11 s (36 atoms, 4 k-points) to 33 s (60 atoms, 6 k-points) on 4 vCPUs (AMD EPYC), summing to 40 min.", "Our DFT code, r²SCAN single point, 14 runs (60 atoms): from 9 s (2×2×2 k-mesh) to 21 s (12 k-points) on 16 vCPUs (AMD EPYC), summing to 2.7 min.", "Our DFT code, r²SCAN DFPT permittivity and Born charges with their ground state (12 atoms, 75 k-points): 48 s on 16 vCPUs (AMD EPYC).", "phono3py and FourPhonon, phonon Boltzmann transport with three-phonon scattering and randomly sampled four-phonon processes, after a fit of force constants to given forces (12 atoms, 770 three-phonon q-points): 6.7 min on 16 vCPUs (AMD EPYC).", "Together these used 5.3 vCPU-hours."]}}